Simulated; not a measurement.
{"material": "amorphous SiO₂/largely crystalline HfO₂ with an oxide layer of 50% Ra and 50% Zr", "family": "dipole layers between amorphous silica and largely crystalline hafnia", "design": {"dopant": "Zr", "codopant": "Ra", "share": 50}, "added_cations_1e14_per_cm2": {"Ra": 3.63, "Zr": 3.63}, "method": "Learned potentials made this structure. NEP89 quenched the two films, and PET-MAD relaxed them, and then, with every mass set to 25 u, melted the middle of the stack at 5000 K, held it at 3200 K for 4.5 ps, cooled it to 1400 K in 9 ps and then to 100 K, and relaxed it. r²SCAN at 500 eV (PAW, Γ point, dipole correction) then relaxed it for up to 12 steps, towards 0.12 eV/Å. Atoms tagged 0 stayed where the potentials put them, and those tagged 2 moved as one body. The undoped stacks' and crystalline oxides' values were calculated beforehand in the DFT code, with the same PAW files. A threshold shift is the vacuum step of a blank, which is the same stack with a layer of HfO₂, less this stack's.", "check_against_measurements": "This method missed its check: for six elements, differences between mean shifts were 0.32 V off, where 0.25 was allowed and predicting no change gives 0.44. That supports a large change's direction, and not its size. The other quantities are unchecked. No measured shift was compared for Ra. No measured shift was compared for Zr.", "limits": "There is no silicon channel, gate metal or fixed charge, and the layer was put at the interface by hand. The potentials have no explicit long-range electrostatics. PET-MAD's energies favour large dipoles more than r²SCAN's do, so it probably exaggerates differences between layers. The slab's free faces can set its gap. The melt's height is fixed by an assumed volume for each oxide, which the added thickness mostly repeats.", "note": "This is one small glass. Its step scatters from glass to glass by 0.6 to 1.2 V, depending on the layer, so only the mean of many is a prediction. A state's shares are as the DFT code divides it among the atoms, and another division would give other shares.", "zero_of_the_shifts": "The blank only adds HfO₂ to HfO₂, which should shift nothing, yet its vacuum step lies 0.26 ± 0.05 V from that of the stack with no layer, for an unknown cause. So the zero of these shifts is unsure by about that much, and those from the blank were mostly more negative than the measured ones.", "threshold_shift_of_all_cells_V": {"mean": -0.737, "standard_error": 0.071, "cells": 128, "mean_from_the_stack_with_no_layer": -0.472}, "r2SCAN": {"vacuum_step_hafnia_less_silica_eV": -1.393, "slab_gap_eV": 3.534, "highest_filled_state_shares": {"O": 0.92, "Si": 0.05, "Hf": 0.0, "Zr": 0.0, "Ra": 0.04}, "lowest_empty_state_shares": {"O": 0.33, "Si": 0.0, "Hf": 0.13, "Zr": 0.54, "Ra": 0.01}, "threshold_shift_V": 0.103, "largest_force_left_eV_per_angstrom": 0.079, "dopants": {"Ra": {"effective_coordination_number": 6.44, "oxygen_bond_angstrom": 2.858, "share_of_its_oxygens_on_Si": 0.28, "share_of_its_oxygens_on_Hf": 0.8}, "Zr": {"effective_coordination_number": 5.06, "oxygen_bond_angstrom": 2.066, "share_of_its_oxygens_on_Si": 0.35, "share_of_its_oxygens_on_Hf": 0.65}}, "Si_O_Si_bridges": 42, "oxygens_on_one_Si": 12, "O_O_bonds": 0}, "structure_from_the_learned_potentials": {"cell_angstrom": [10.5, 10.5, 30.0], "elements": "O O O Si O Si Si Si Si O O O Si O O Si O O Si O Si O O Si O Si O Si O Si O O O O O Si O O Si O Si O O O O O O Si O O O O O O O Si O Si Si Si Si O Si O O O O O Si O O O O Hf O Hf Hf O O O O O O O O O Hf Hf O O O Hf O Hf O O O O Hf O Hf O O O Hf O Hf Hf O O O O Hf Hf Hf O Hf Hf O Hf O O O Hf Hf Hf O O O Hf O Hf O O O O O O O O Hf O O O O Zr O Zr O Ra O O O O Ra Ra O O Ra Zr O O Zr O", "tags": "10100111100101111100001100001000111111010101001000010001111010110101010022122122122221112121112222212211211121221221111211112212122111212111122211111111111111111111", "positions_angstrom": [[1.922, 6.587, 16.347], [8.64, 5.703, 7.758], [2.52, 10.021, 9.576], [5.654, 4.928, 6.948], [6.681, 10.021, 9.058], [5.969, 1.0, 9.41], [10.425, 3.687, 11.896], [3.066, 2.659, 18.209], [1.586, 4.815, 9.468], [6.353, 4.644, 8.395], [8.553, 8.902, 7.64], [0.14, 8.733, 12.328], [1.719, 0.686, 8.739], [9.772, 6.899, 10.703], [7.454, 1.164, 13.01], [10.463, 8.336, 10.8], [4.592, 0.894, 10.329], [0.058, 0.592, 13.46], [2.967, 1.622, 6.17], [2.766, 3.223, 5.859], [8.082, 9.222, 9.137], [2.188, 3.916, 8.228], [7.545, 7.734, 9.721], [1.474, 1.355, 13.159], [8.873, 7.211, 5.611], [7.969, 4.474, 8.605], [9.904, 9.843, 5.599], [2.728, 4.519, 6.812], [10.064, 4.78, 12.976], [0.227, 0.651, 6.14], [0.451, 7.987, 6.98], [4.494, 1.259, 5.676], [6.862, 3.734, 12.512], [9.471, 9.461, 10.026], [8.208, 4.927, 10.117], [2.787, 7.305, 9.821], [1.846, 1.701, 10.038], [7.609, 6.428, 12.019], [8.563, 2.838, 6.217], [2.134, 1.578, 14.63], [8.208, 5.837, 6.187], [6.933, 1.888, 10.417], [2.876, 1.287, 7.764], [9.157, 2.659, 11.631], [8.455, 3.114, 7.831], [5.592, 3.574, 6.083], [1.153, 2.807, 12.581], [9.53, 8.482, 6.426], [0.432, 0.506, 7.756], [6.58, 5.996, 6.14], [1.726, 0.815, 5.478], [2.79, 5.677, 10.163], [4.114, 5.325, 7.074], [0.811, 6.047, 8.767], [7.326, 1.817, 5.802], [8.241, 6.527, 10.553], [2.588, 0.546, 12.234], [3.008, 0.669, 10.667], [4.538, 7.328, 12.304], [1.43, 6.865, 7.515], [7.585, 2.359, 11.862], [1.761, 5.754, 6.364], [6.733, 5.363, 12.816], [0.552, 4.099, 10.449], [8.563, 4.352, 5.531], [5.573, 8.477, 12.801], [5.712, 1.647, 7.915], [4.039, 7.737, 10.796], [5.797, 2.002, 6.344], [5.196, 5.818, 12.501], [2.737, 7.598, 8.145], [9.898, 2.016, 5.836], [8.137, 3.093, 22.709], [9.611, 10.092, 24.093], [6.564, 1.51, 20.701], [9.613, 3.092, 24.094], [1.774, 8.342, 22.99], [1.019, 9.692, 18.366], [0.407, 4.84, 24.461], [2.887, 6.592, 22.706], [8.301, 5.446, 16.79], [5.608, 6.594, 22.512], [8.466, 1.343, 24.522], [3.214, 4.842, 24.52], [8.135, 6.595, 22.71], [7.138, 5.631, 14.388], [8.049, 4.881, 18.696], [10.377, 9.046, 14.183], [0.406, 8.343, 24.464], [4.231, 5.075, 19.849], [5.606, 10.092, 22.512], [8.09, 8.102, 19.35], [4.262, 7.579, 19.158], [0.416, 6.732, 20.445], [0.36, 3.091, 22.506], [5.655, 1.342, 24.469], [2.889, 3.092, 22.705], [8.466, 8.344, 24.522], [4.36, 3.091, 24.096], [6.613, 3.438, 18.466], [7.024, 1.343, 22.997], [3.213, 1.343, 24.519], [9.67, 8.684, 20.329], [4.484, 6.416, 16.698], [7.025, 4.843, 22.996], [9.84, 1.173, 20.193], [0.524, 8.228, 17.141], [0.612, 10.128, 20.332], [0.358, 10.091, 22.507], [6.812, 4.888, 20.757], [0.358, 6.593, 22.507], [8.467, 4.845, 24.521], [5.515, 8.1, 17.509], [7.022, 8.344, 22.999], [1.776, 4.841, 22.99], [1.79, 1.247, 20.896], [5.514, 6.502, 20.435], [5.656, 3.183, 20.291], [8.863, 2.696, 15.673], [4.358, 10.092, 24.097], [1.731, 9.043, 15.37], [7.094, 0.562, 15.569], [1.233, 4.87, 20.755], [8.842, 1.041, 14.746], [1.775, 1.343, 22.99], [9.611, 6.593, 24.093], [6.392, 8.177, 15.676], [5.655, 4.842, 24.466], [6.664, 6.633, 18.655], [4.358, 6.591, 24.096], [5.61, 3.091, 22.512], [8.136, 7.061, 15.552], [1.673, 8.348, 20.906], [9.909, 10.24, 15.871], [3.213, 8.342, 24.518], [9.021, 8.03, 17.457], [0.406, 1.343, 24.461], [9.06, 6.292, 19.776], [8.341, 8.918, 14.119], [4.57, 10.485, 14.597], [0.474, 2.889, 20.28], [2.886, 10.093, 22.706], [8.135, 10.093, 22.709], [5.654, 8.342, 24.471], [6.739, 8.161, 20.874], [3.159, 5.941, 18.245], [3.577, 1.493, 17.192], [6.408, 9.742, 14.106], [9.478, 3.622, 19.125], [6.064, 3.447, 15.706], [1.505, 2.635, 18.572], [3.89, 9.019, 16.783], [1.26, 6.836, 18.606], [3.331, 7.263, 13.426], [8.291, 1.123, 18.191], [0.344, 4.411, 15.329], [6.693, 9.385, 18.47], [10.121, 7.282, 15.229], [4.411, 10.282, 20.19], [3.284, 7.542, 15.366], [4.013, 2.384, 19.506], [3.324, 4.08, 17.447], [3.078, 0.232, 15.763], [1.456, 8.037, 10.344]]}, "structure_after_r2SCAN": {"cell_angstrom": [10.5, 10.5, 30.0], "elements": "O O O Si O Si Si Si Si O O O Si O O Si O O Si O Si O O Si O Si O Si O Si O O O O O Si O O Si O Si O O O O O O Si O O O O O O O Si O Si Si Si Si O Si O O O O O Si O O O O Hf O Hf Hf O O O O O O O O O Hf Hf O O O Hf O Hf O O O O Hf O Hf O O O Hf O Hf Hf O O O O Hf Hf Hf O Hf Hf O Hf O O O Hf Hf Hf O O O Hf O Hf O O O O O O O O Hf O O O O Zr O Zr O Ra O O O O Ra Ra O O Ra Zr O O Zr O", "tags": "10100111100101111100001100001000111111010101001000010001111010110101010022122122122221112121112222212211211121221221111211112212122111212111122211111111111111111111", "positions_angstrom": [[1.822, 6.659, 16.299], [8.64, 5.703, 7.758], [2.496, 10.029, 9.594], [5.654, 4.928, 6.948], [6.681, 10.021, 9.058], [5.947, 0.993, 9.402], [10.349, 3.729, 11.855], [2.943, 2.767, 18.148], [1.578, 4.81, 9.466], [6.353, 4.644, 8.395], [8.553, 8.902, 7.64], [0.167, 8.782, 12.312], [1.719, 0.686, 8.739], [9.763, 6.919, 10.721], [7.361, 1.192, 12.932], [10.461, 8.352, 10.801], [4.571, 0.886, 10.325], [-0.038, 0.639, 13.379], [2.967, 1.622, 6.17], [2.766, 3.223, 5.859], [8.082, 9.222, 9.137], [2.188, 3.916, 8.228], [7.547, 7.729, 9.698], [1.381, 1.405, 13.126], [8.873, 7.211, 5.611], [7.969, 4.474, 8.605], [9.904, 9.843, 5.599], [2.728, 4.519, 6.812], [9.967, 4.843, 12.895], [0.227, 0.651, 6.14], [0.451, 7.987, 6.98], [4.494, 1.259, 5.676], [6.807, 3.768, 12.474], [9.46, 9.472, 10.028], [8.219, 4.932, 10.11], [2.773, 7.301, 9.812], [1.839, 1.725, 10.017], [7.575, 6.452, 11.994], [8.563, 2.838, 6.217], [2.01, 1.63, 14.605], [8.208, 5.837, 6.187], [6.889, 1.934, 10.371], [2.876, 1.287, 7.764], [9.099, 2.677, 11.6], [8.455, 3.114, 7.831], [5.592, 3.574, 6.083], [1.072, 2.87, 12.572], [9.53, 8.482, 6.426], [0.432, 0.506, 7.756], [6.58, 5.996, 6.14], [1.726, 0.815, 5.478], [2.774, 5.673, 10.168], [4.114, 5.325, 7.074], [0.811, 6.047, 8.767], [7.326, 1.817, 5.802], [8.239, 6.534, 10.548], [2.539, 0.615, 12.23], [2.982, 0.693, 10.67], [4.497, 7.348, 12.267], [1.43, 6.865, 7.515], [7.522, 2.399, 11.821], [1.761, 5.754, 6.364], [6.672, 5.396, 12.77], [0.514, 4.097, 10.412], [8.563, 4.352, 5.531], [5.521, 8.495, 12.77], [5.712, 1.647, 7.915], [4.022, 7.763, 10.756], [5.797, 2.002, 6.344], [5.147, 5.835, 12.396], [2.737, 7.598, 8.145], [9.898, 2.016, 5.836], [7.934, 3.22, 22.657], [9.408, 10.219, 24.041], [6.407, 1.629, 20.692], [9.41, 3.219, 24.041], [1.571, 8.468, 22.938], [0.844, 9.783, 18.297], [0.204, 4.967, 24.409], [2.684, 6.718, 22.654], [8.108, 5.51, 16.765], [5.405, 6.72, 22.46], [8.263, 1.47, 24.47], [3.012, 4.969, 24.468], [7.932, 6.722, 22.657], [7.011, 5.699, 14.34], [7.891, 5.001, 18.677], [10.234, 9.089, 14.145], [0.203, 8.469, 24.412], [4.079, 5.173, 19.781], [5.404, 10.219, 22.46], [7.924, 8.235, 19.314], [4.101, 7.676, 19.1], [0.256, 6.854, 20.388], [0.157, 3.218, 22.453], [5.452, 1.468, 24.416], [2.686, 3.219, 22.653], [8.263, 8.471, 24.47], [4.158, 3.218, 24.044], [6.475, 3.548, 18.443], [6.821, 1.47, 22.945], [3.01, 1.47, 24.467], [9.5, 8.821, 20.291], [4.368, 6.519, 16.637], [6.823, 4.97, 22.943], [9.699, 1.298, 20.091], [0.38, 8.29, 17.09], [0.44, 10.255, 20.252], [0.155, 10.218, 22.454], [6.642, 5.01, 20.724], [0.155, 6.719, 22.455], [8.264, 4.972, 24.469], [5.382, 8.2, 17.467], [6.819, 8.47, 22.947], [1.573, 4.967, 22.938], [1.627, 1.357, 20.844], [5.338, 6.612, 20.379], [5.507, 3.282, 20.238], [8.819, 2.779, 15.575], [4.155, 10.218, 24.044], [1.592, 9.105, 15.319], [6.977, 0.677, 15.477], [1.068, 4.999, 20.731], [8.744, 1.141, 14.655], [1.572, 1.469, 22.937], [9.408, 6.719, 24.041], [6.299, 8.249, 15.663], [5.452, 4.968, 24.414], [6.511, 6.754, 18.625], [4.156, 6.718, 24.044], [5.407, 3.218, 22.459], [8.021, 7.105, 15.512], [1.51, 8.472, 20.856], [9.769, 10.321, 15.784], [3.01, 8.469, 24.466], [8.884, 8.093, 17.422], [0.203, 1.47, 24.409], [8.901, 6.426, 19.748], [8.22, 8.944, 14.048], [4.398, 10.388, 14.574], [0.32, 3.008, 20.204], [2.683, 10.219, 22.654], [7.932, 10.22, 22.657], [5.451, 8.469, 24.419], [6.559, 8.271, 20.831], [3.023, 6.036, 18.162], [3.427, 1.572, 17.154], [6.296, 9.798, 14.092], [9.327, 3.756, 19.084], [6.02, 3.565, 15.718], [1.379, 2.789, 18.521], [3.728, 9.084, 16.776], [1.114, 6.926, 18.561], [3.28, 7.268, 13.373], [8.101, 1.268, 18.106], [0.372, 4.44, 15.231], [6.542, 9.503, 18.415], [10.003, 7.336, 15.205], [4.201, 10.356, 20.149], [3.169, 7.636, 15.302], [3.872, 2.483, 19.454], [3.214, 4.17, 17.364], [2.93, 0.276, 15.756], [1.44, 8.032, 10.323]]}, "run_times": ["melt and quench of 2 cells with the learned potential PET-MAD, 64 runs (164 atoms): 1,951 to 5,797 s each on 4 vCPUs (AMD EPYC, Intel Xeon).", "r²SCAN relaxation, 128 runs (164 atoms): 260 to 1,866 s each on 16 vCPUs (AMD EPYC, Intel Xeon).", "HSE06 single point, 4 runs (164 atoms): 632 to 1,075 s each on 16 vCPUs (AMD EPYC, Intel Xeon)."]}